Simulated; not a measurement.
{"formula": "Ca3Zn9Ga2", "space_group": "Immm", "property": "orbital make-up of the electronic states", "method": {"name": "r²SCAN, with Löwdin's projections of the states", "program": "our DFT code", "known_error": "In our tests on 61 crystals, our DFT code and VASP agreed within 0.05 eV on a centre and 1 point on a share nine times in ten, but another choice of orbitals often changes a share by 10 to 60% of itself, and typically moves a centre by 0.1 eV, or by 0.3 for an early metal's d and 0.7 for a metal's p."}, "notes": ["Our DFT code projects the states on free atoms' orbitals, made orthogonal by Löwdin's method, and our own script averages over energy, so counts and shares are approximate.", "A shell's centre is the mean energy of the middle 80% of its filled states, over all its element's atoms, and its marks are the means around their 10% and 90% points. Its count includes its share of the bonds, so a formally empty shell has one too.", "In our tests against measurement (in arXiv:1505.05245 and arXiv:2007.11150), r²SCAN put the d states of Zn and Cd 1.6 to 3.2 eV too high.", "Energies are from the Fermi level, and states are counted down to −17 eV. A shell may have gaps between its marks, so its centre is a mean and needn't be a level. Weight in a distant band can pull a mark far out, and the centre too.", "Densities of states are of both spins, and are converged to about 5%, except beside narrow peaks and in dips. Those at the Fermi level are averaged over about 0.1 eV, so beside a steep edge they take in its tail.", "The empty d shell of Ca is projected on for the shares, and not for the counts.", "The d shell of Ca is wide enough to take in part of the neighbours' states, so its weight at the Fermi level can be too high."], "caution": "Some of these results are doubtful; see the notes after them.", "values": {"filled_shells": {"Zn 3d": {"electrons_per_atom": 10.0, "centre_eV": -7.56, "lower_mark_eV": -8.0, "upper_mark_eV": -7.1}, "Ga 4s": {"electrons_per_atom": 1.6, "centre_eV": -6.5, "lower_mark_eV": -9.3, "upper_mark_eV": -2.4}, "Ga 4p": {"electrons_per_atom": 3.5, "centre_eV": -2.98, "lower_mark_eV": -7.1, "upper_mark_eV": -0.6}}, "states_at_the_fermi_level_per_eV_per_atom": 0.34, "mean_states_per_eV_per_atom_in_ranges_from_the_fermi_level": {"−1.5 to 0 eV": 0.37, "−0.3 to 0 eV": 0.35, "0 to 0.3 eV": 0.35, "0 to 1.5 eV": 0.35}, "shares_at_the_fermi_level_percent": {"Ca 3d": 33, "Ga 4p": 15, "Ga 4s": 2, "Zn 3d": 1, "the rest": 49}, "states_at_the_fermi_level_per_eV_per_atom_of_its_element": {"Ca 3d": 0.51, "Zn 3d": 0.007, "Ga 4s": 0.038, "Ga 4p": 0.36}}, "structure": {"cell": {"a": 4.279, "b": 9.375, "c": 12.753}, "sites": [["Ca", "2a", 0, 0, 0], ["Ca", "4i", 0, 0, 0.3031], ["Zn", "2d", 0.5, 0, 0.5], ["Zn", "8l", 0, 0.2811, 0.1324], ["Zn", "8l", 0, 0.3619, 0.3333], ["Ga", "4h", 0, 0.2053, 0.5]], "relaxed_in": "r²SCAN", "starting_structure": "a calculated one from the Alexandria database"}, "ground_state": {"method": "r²SCAN", "program": "our DFT code", "energy_above_hull_meV_per_atom": 52, "magnetic_order": "none"}, "notes_on_the_results": {"notes": ["Within 1.5 eV of the Fermi level the density of states, per eV and atom and averaged over about 0.1 eV, is highest (0.46) at −0.70 eV. Within 1.5 eV of the Fermi level it is lowest (0.30) at +0.75 eV.", "The rest of the states lies in shells that aren't named, such as most elements' outer s, or in no orbital, as between the atoms. At the Fermi level it is so large that the named shells are a poor description. Most metals' empty p shells aren't projected on, so their neighbours' counts and shares take in part of that weight."]}, "run_times": {"this_property": ["Our DFT code, r²SCAN single point with density of states, 2 runs (14 atoms, 9×9×9 k-mesh, 17×17×17 k-mesh for the density of states): 1.7 to 2.7 min each on 16 vCPUs.", "Of these, the runs added for the analysis of the shells (methods run: r²SCAN) used 27 vCPU-minutes.", "Of these, the runs added for the analysis of the Fermi level (methods run: r²SCAN) used 43 vCPU-minutes.", "A calculation may also rest on runs that weren't added for it."]}}